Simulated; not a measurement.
{"formula": "ZrTiFe", "space_group": "Imma", "property": "electric field gradients and quadrupole couplings", "method": {"name": "r²SCAN", "program": "dft", "known_error": "In our tests on 74 crystals, none a known magnet or with a U, 83 quadrupole couplings lay typically 10% from the measured ones, but small ones can be far off, and in four salts with nearly degenerate d orbitals Fe's Mössbauer splittings were mostly 1.6 to 3 times too large."}, "notes": ["The gradients are for atoms at rest. Vzz is the tensor's principal value of largest size. A coupling is the size of eQVzz/h, for the isotope's tabulated quadrupole moment Q (Stone, IAEA, INDC(NDS)-0833, 2021).", "The gradients are those of the magnetic state, whose order, uneven filling of the orbitals or slight distortion can give a site a gradient or an asymmetry that the structure's symmetry forbids. Where it makes a site's atoms differ, the largest is given. An NQR line leaves out the hyperfine field of that order, which would split it.", "The remaining notes are on the crystal's structure and ground state.", "r²SCAN puts the magnetic metals Cr, Fe and Co too low in energy beside many of their compounds, so one that has been made can seem unstable, most of all where that element is among its competing phases.", "r²SCAN can give a metal moments that are too large, or that the real one lacks, and can choose the wrong order."], "caution": "Some of these results are doubtful; see the notes after them.", "values": {"sites": {"Zr": {"Vzz_1e21_V_per_m2": 2.5, "asymmetry": 0.31, "isotope": "91Zr", "quadrupole_coupling_size_MHz": 10.6, "highest_NQR_line_MHz": 3.13}, "Ti": {"Vzz_1e21_V_per_m2": -1.94, "asymmetry": 0.67, "Vzz_axis": "at 33° to its shortest bond (to Fe)", "isotope": "49Ti", "quadrupole_coupling_size_MHz": 11.6, "highest_NQR_line_MHz": 2.36}, "Fe": {"Vzz_1e21_V_per_m2": -1.63, "asymmetry": 0.08}}}, "structure": {"cell": {"a": 5.209, "b": 5.462, "c": 7.126}, "sites": [["Zr", "4e", 0, 0.25, 0.6178], ["Ti", "4a", 0, 0, 0], ["Fe", "4c", 0.25, 0.25, 0.25]], "relaxed_in": "r²SCAN", "starting_structure": "a calculated one from the Alexandria database"}, "ground_state": {"method": "r²SCAN", "program": "dft", "energy_above_hull_meV_per_atom": 42, "magnetic_order": "ferrimagnetic"}, "notes_on_the_results": {"notes": ["At Zr and Fe, a coarser mesh of k-points may change the gradient by up to a quarter, or by 0.04 × 10²¹ V/m² where it is small."]}, "run_times": {"this_property": ["r²SCAN single point with electric field gradients, 2 runs (6 atoms, spin-polarised): 34 s (12×12×12 k-mesh) and 66 s (16×16×16 k-mesh) on 16 vCPUs (AMD EPYC)."]}}